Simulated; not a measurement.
{"formula": "MnTi2S4", "space_group": "C2/m", "property": "magnetic moments under pressure", "method": {"name": "r²SCAN, from cells of slightly less and more volume with the shape and atoms relaxed, at 0 K", "program": "dft", "known_error": "In our tests of r²SCAN on three strongly magnetic metals, the net moment's fall with pressure was within 12% of the measured one in two of them, but three times too small in YFe₂, and in 29 crystals whose d ln m/d ln V was 1 or more, another meta-GGA found no magnetic order in half, and typically differed by a factor of two in the rest."}, "notes": ["The remaining notes are on the crystal's structure and ground state.", "Without a U, r²SCAN can turn an insulating sulfide or selenide with moments into a metal, as r²SCAN did GaV₄S₈ in our tests, though most such metals had no gap in HSE06 either.", "r²SCAN can give a metal moments that are too large, or that the real one lacks, and can choose the wrong order."], "caution": "The crystal's structure or ground state is in some doubt; see the notes after the results.", "structure": {"cell": {"a": 13.341, "b": 3.479, "c": 6.051, "beta": 117.77}, "sites": [["Mn", "2a", 0, 0, 0], ["Ti", "4i", 0.2562, 0, 0.2312], ["S", "4i", 0.122, 0, 0.7889], ["S", "4i", 0.3642, 0, 0.7037]], "relaxed_in": "r²SCAN", "starting_structure": "a calculated one from the Alexandria database"}, "values": {"log_moment_slope_with_log_volume": 0.85, "hydrostatic_bulk_modulus_GPa": 69.7}, "ground_state": {"method": "r²SCAN", "program": "dft", "energy_above_hull_meV_per_atom": 5, "magnetic_order": "ferrimagnetic", "kind_of_order_is_decided_in_this_method": false}, "notes_on_the_results": {"notes": ["With 2% less and more volume (steps of 0.02 in ln V), and the shape and atoms relaxed, in the same magnetic order, the pressure changes by +1.44 and −1.34 GPa, which is a bulk modulus of 69.7 GPa. Each 1% of volume changes a by 0.37%, b by 0.29% and c by 0.31%, and the angles too.", "The integral of the spin density's size, which is 0.88 μB per atom, changes by −1.79% when squeezed and by +1.62% when stretched, so d ln m/d ln V is 0.85. The net moment changes by +0.015 and −0.013 μB per formula unit.", "The remaining notes are on the crystal's structure and ground state.", "The magnetic order is undecided, since the lowest states are too close to rank with confidence."]}, "run_times": {"this_property": ["r²SCAN relaxation in a fixed cell, 7 runs (7 atoms, 768 k-points, spin-polarised): from 12 s to 41 s (both of those: 2 steps) on 16 vCPUs, summing to 2.5 min."]}}